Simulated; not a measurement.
{"formula": "YMg9Zn3", "space_group": "C2/m", "property": "electric field gradients and quadrupole couplings", "method": {"name": "r²SCAN", "program": "dft", "known_error": "In our tests on 74 crystals, 83 quadrupole couplings of various elements lay typically 10% from the measured ones, and within 25% four times in five, though small ones can be far off."}, "notes": ["The gradients are for atoms at rest. Vzz is the tensor's principal value of largest size. A coupling is the size of eQVzz/h, for the isotope's tabulated quadrupole moment Q (Stone, IAEA, INDC(NDS)-0833, 2021). A site's number counts its element's sites in the structure's order."], "caution": "Some of these results are doubtful; see the notes after them.", "values": {"sites": {"Y": {"Vzz_1e21_V_per_m2": -2.56, "asymmetry": 0.31}, "Mg1": {"Vzz_1e21_V_per_m2": 0.65, "asymmetry": 0.63, "isotope": "25Mg", "quadrupole_coupling_size_MHz": 3.1, "highest_NQR_line_MHz": 0.873}, "Mg2": {"Vzz_1e21_V_per_m2": 0.74, "asymmetry": 0.18, "isotope": "25Mg", "quadrupole_coupling_size_MHz": 3.58, "highest_NQR_line_MHz": 1.07}, "Mg3": {"Vzz_1e21_V_per_m2": 0.32, "asymmetry": 0.62, "isotope": "25Mg", "quadrupole_coupling_size_MHz": 1.55, "highest_NQR_line_MHz": 0.437}, "Zn1": {"Vzz_1e21_V_per_m2": 1.35, "asymmetry": 0.9, "Vzz_axis": "along b", "isotope": "67Zn", "quadrupole_coupling_size_MHz": 3.97, "highest_NQR_line_MHz": 1.07}, "Zn2": {"Vzz_1e21_V_per_m2": -1.34, "asymmetry": 0.68, "Vzz_axis": "at 71° to its shortest bond (to Zn)", "isotope": "67Zn", "quadrupole_coupling_size_MHz": 3.97, "highest_NQR_line_MHz": 1.11}}}, "structure": {"cell": {"a": 5.528, "b": 13.921, "c": 7.457, "beta": 110.91}, "sites": [["Y", "2a", 0, 0, 0], ["Mg", "2c", 0, 0, 0.5], ["Mg", "8j", 0.0978, 0.3918, 0.2089], ["Mg", "8j", 0.1716, 0.1771, 0.3412], ["Zn", "2d", 0, 0.5, 0.5], ["Zn", "4e", 0.25, 0.25, 0]], "relaxed_in": "r²SCAN", "starting_structure": "a calculated one from the Alexandria database"}, "ground_state": {"method": "r²SCAN", "program": "dft", "energy_above_hull_meV_per_atom": 18, "magnetic_order": "none"}, "notes_on_the_results": {"notes": ["At Zn1, a coarser mesh of k-points changes the gradient by 11%.", "At Zn2, a coarser mesh of k-points changes the gradient by 7%.", "At Y, Mg1, Mg2 and Mg3, a coarser mesh of k-points may change the gradient by up to a quarter, or by 0.04 × 10²¹ V/m² where it is small.", "Where the asymmetry is near 1, Vzz's sign and axis say little."]}, "run_times": {"this_property": ["r²SCAN single point with electric field gradients, 2 runs (13 atoms): 13 s (375 k-points) and 23 s (756 k-points) on 16 vCPUs (AMD EPYC)."]}}